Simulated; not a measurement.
{"formula": "MgIn2Po4", "space_group": "I-42m", "property": "spin–orbit splittings at the band edges", "method": {"name": "r²SCAN with spin–orbit coupling", "program": "dft", "known_error": "In our tests on 11 semiconductors with no atom heavier than tellurium, r²SCAN's split-off energies were typically 5% under the measured ones (in Carrier and Wei, arXiv:cond-mat/0403409), while its gaps are usually too narrow, and its spin splittings have had only one test against measurement (Sakano et al., arXiv:1205.3005)."}, "notes": ["The bands, and so the gap, were made self-consistent with spin–orbit coupling, with no atom moved.", "The remaining notes are on the crystal's structure and ground state.", "Nearly all the compounds of Po from which the hull is built are copies of like elements' compounds, so a missing competing phase is likelier than usual.", "Without spin–orbit coupling, the gap in r²SCAN+rVV10 of a compound of Pb, Bi or Po can be far wider than the real one, as it is in PbTe and Bi₂Te₃.", "With spin–orbit coupling a gap in r²SCAN+rVV10 is usually too narrow, so it needn't be nearer the real one than the gap without."], "structure": {"cell": {"a": 6.422, "c": 12.789}, "sites": [["Mg", "2a", 0, 0, 0], ["In", "4d", 0, 0.5, 0.25], ["Po", "8i", 0.2214, 0.2214, 0.3905]], "relaxed_in": "r²SCAN+rVV10", "starting_structure": "a calculated one, made by putting other elements into a structure from the Materials Project or the Crystallography Open Database, with its cell estimated from like compounds, by learned potentials and a fit to DFT's volumes"}, "values": {"r²SCAN_gap_without_the_coupling_eV": 0.32, "r²SCAN_gap_with_the_coupling_eV": 0.0}, "ground_state": {"method": "r²SCAN+rVV10", "program": "dft", "energy_above_hull_meV_per_atom": 0, "magnetic_order": "none"}, "notes_on_the_results": {"notes": ["With the coupling any gap is under 0.05 eV in this functional, so there are no band edges to tell of."]}, "run_times": {"this_property": ["r²SCAN single point, 2 runs (7 atoms): 6 s (32 k-points) and 20 s (147 k-points) on 4 vCPUs.", "r²SCAN single point with band energies, 4 runs (7 atoms, 5×5×5 k-mesh): from 24 s (bands at 11 k-points) to 34 s (bands at 10 k-points) on 4 vCPUs, summing to 1.9 min.", "r²SCAN+SOC single point with band energies (7 atoms, 75 k-points, with a search for the band edges over many further k-points): 4.9 min on 16 vCPUs (Intel Xeon).", "Together these used 87 vCPU-minutes."]}}